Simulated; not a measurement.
{"formula": "SiO2", "space_group": "R-3m", "property": "effective masses", "method": {"name": "r²SCAN without spin–orbit coupling or phonons, as the bare bands' conductivity masses, averaged over each edge's carriers at 300 K", "program": "The DFT code and BoltzTraP2 26.3.1", "known_error": "We have no test on bands as narrow as its holes', whose masses depend strongly on the functional, and whose real carriers often hop as small polarons, while in our tests the electrons' masses of 12 semiconductors were 8% off HSE06's."}, "notes": ["A carrier's mass is the harmonic mean over directions.", "The distance to the next band is the least at one k-point, among the states within 0.1 eV of the edge.", "A density-of-states mass gives the effective density of states at 300 K, and can lie under the conductivity mass where a band isn't parabolic.", "Values are capped at 50 mₑ. A heavier mass is only rough, and the interpolation's noise can make it far too light.", "The remaining notes are on the crystal's structure and ground state.", "The gap in r²SCAN is typically 20 to 30% too narrow, by our tests."], "caution": "The crystal's structure or ground state is in some doubt; see the notes after the results.", "structure": {"cell": {"a": 13.601, "c": 14.837}, "sites": [["Si", "36i", 0.0001, 0.2287, 0.1043], ["O", "18f", 0.2624, 0, 0], ["O", "18g", 0.3527, 0, 0.5], ["O", "18h", 0.099, 0.901, 0.8788], ["O", "18h", 0.1201, 0.8799, 0.1304]], "relaxed_in": "r²SCAN", "starting_structure": "a calculated one from the Materials Project"}, "values": {"electron_mass_mₑ": 0.71, "electron_masses_by_direction_mₑ": {"in the ab plane": 0.71, "along c": 0.72}, "electron_density_of_states_mass_mₑ": 0.7, "effective_density_of_conduction_states_at_300_K_per_cm3": 1.5e+19, "conduction_bottom_at": "Γ", "distance_to_the_next_conduction_band_eV": 1.51, "hole_mass_mₑ": "over 50", "hole_masses_by_direction_mₑ": {"in the ab plane": "over 50", "along c": 38}, "hole_density_of_states_mass_mₑ": 23, "effective_density_of_valence_states_at_300_K_per_cm3": 2.7e+21, "valence_top_at": "Γ", "distance_to_the_next_valence_band_eV": 0.0}, "measured": ["Measured on SiO2 (amorphous): electron mass 0.5 m_e (film, tunnelling effective mass, thermally grown thin oxide, Fowler-Nordheim tunnelling)."], "ground_state": {"method": "r²SCAN", "program": "dft", "energy_above_hull_meV_per_atom": 21, "magnetic_order": "none"}, "notes_on_the_results": {"notes": ["Holes, whose edge lies at Γ: 61 mₑ in the ab plane and 38.3 along c, with a harmonic mean of 51. Their density-of-states mass, with all bands and valleys, is 22.9 mₑ. At the edge's own wavevector, the next band lies 0.03 eV lower. Among the states within 0.1 eV of the edge, that vertical distance falls to zero.", "The remaining notes are on the crystal's structure and ground state.", "The crystal lies 21 meV per atom above another structure of this formula, a measured one (COD 9005017) in space group P3_221."]}, "run_times": {"this_property": ["r²SCAN single point with band energies, 5 runs (36 atoms, 3×3×3 k-mesh): from 14 s (bands at 16 k-points) to 78 s (bands at 320 k-points) on 16 vCPUs (AMD EPYC), summing to 3.3 min.", "BoltzTraP2, band interpolation and Boltzmann transport (36 atoms, 10 bands, 151 irreducible k-points): 4 s on 4 vCPUs (AMD EPYC).", "Together these used 53 vCPU-minutes."]}}